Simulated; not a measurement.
{"material": "amorphous Ni₇₄B₂₆", "nominal_atomic_percent": {"B": 26.0, "Ni": 74.0}, "how_its_cells_were_made": "The learned potential PET-MAD-S 1.6 cooled 6 melts of about 100 atoms (starting temperature 2300 to 2700 K) at 64 to 73 K/ps, with its pressure corrected to DFT's, to 45% of their starting temperature, and then to 300 K in a few ps. VASP, in r²SCAN at one k-point, with collinear spin from a ferromagnetic start, then relaxed each glass's atoms and volume at 0 K. So fast a quench leaves more disorder than a real glass has, and the composition may really crystallise or unmix.", "cell": "Number 2 of 6. One cell's values scatter about the glass's.", "atoms_in_the_cell": {"B": 26, "Ni": 74}, "structure": {"method": "A learned potential's quench, relaxed in r²SCAN by VASP.", "cubic_cell_side_angstrom": 9.788, "positions_angstrom": {"B": [[8.83, 4.51, 3.5], [3.6, 8.88, 2.7], [3.5, 7.75, 6.47], [5.7, 6.73, 3.27], [7.43, 3.63, 6.44], [8.9, 7.95, 3.99], [0.94, 2.2, 1.19], [2.87, 3.98, 3.98], [3.6, 8.52, 9.36], [1.77, 0.8, 7.27], [1.02, 1.58, 4.28], [2.03, 5.68, 9.14], [9.13, 3.91, 8.84], [6.71, 9.3, 5.43], [5.11, 1.21, 7.62], [0.63, 5.05, 6.18], [2.89, 5.82, 4.06], [8.16, 0.9, 9.32], [6.52, 9.6, 2.01], [7.88, 1.76, 3.92], [6.05, 3.65, 2.54], [6.26, 6.47, 7.74], [4.14, 4.02, 7.72], [8.74, 7.1, 1.02], [0.07, 7.82, 7.47], [3.97, 0.56, 3.89]], "Ni": [[2.17, 7.48, 8.27], [2.12, 0.1, 9.07], [5.44, 8.81, 3.71], [6.8, 0.15, 7.88], [7.02, 6.55, 0.12], [9.61, 1.34, 2.74], [1.52, 7.36, 3.48], [3.59, 6.6, 0.21], [2.0, 0.2, 2.9], [5.52, 2.92, 6.62], [8.41, 5.1, 5.34], [1.01, 5.05, 4.22], [4.1, 6.16, 7.48], [4.51, 6.69, 4.99], [5.28, 5.57, 1.44], [5.14, 0.66, 5.64], [9.65, 8.56, 2.12], [6.1, 5.29, 6.16], [2.22, 2.49, 2.85], [9.44, 3.54, 6.92], [3.26, 2.15, 7.52], [0.82, 2.13, 8.47], [4.17, 0.79, 1.87], [5.54, 5.0, 8.82], [9.72, 7.0, 5.62], [7.73, 5.02, 7.95], [1.74, 3.16, 5.46], [3.78, 6.96, 2.69], [2.71, 2.09, 0.4], [3.45, 4.29, 9.59], [0.18, 0.46, 0.55], [3.15, 8.62, 4.71], [6.07, 1.47, 3.16], [7.14, 7.23, 4.77], [9.23, 6.32, 2.91], [6.74, 3.86, 0.62], [6.64, 1.4, 0.75], [1.46, 8.8, 6.46], [2.58, 0.99, 5.36], [1.09, 4.05, 0.02], [6.7, 3.41, 4.55], [0.13, 7.98, 9.48], [3.68, 9.45, 7.35], [0.43, 9.35, 4.41], [3.77, 4.44, 5.77], [7.78, 9.62, 3.73], [8.89, 2.55, 0.45], [5.1, 2.67, 9.05], [7.92, 3.06, 2.47], [7.53, 1.47, 5.84], [7.27, 7.68, 2.35], [9.41, 9.78, 8.04], [8.76, 5.09, 0.66], [7.61, 8.94, 0.32], [2.69, 4.87, 2.17], [9.28, 2.93, 4.57], [2.19, 6.38, 5.88], [5.43, 7.93, 8.81], [5.11, 8.36, 1.28], [2.07, 4.37, 7.56], [0.41, 3.91, 2.23], [4.25, 2.53, 4.3], [8.52, 8.98, 6.03], [5.64, 8.06, 6.51], [4.78, 4.8, 3.63], [4.46, 3.15, 1.68], [2.34, 8.42, 1.17], [1.07, 6.32, 1.07], [0.24, 5.85, 8.04], [4.69, 0.39, 9.39], [7.08, 5.31, 3.02], [7.52, 2.54, 8.23], [7.91, 7.59, 7.91], [0.24, 1.25, 6.13]]}}, "density": {"method": "The volume that VASP's r²SCAN gave after the learned potential's quench.", "known_error": "Against 31 measured amorphous metals it was 3% high on average, and its root-mean-square error in a change was 9%.", "g_per_cm3": 8.19}}